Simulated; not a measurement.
{"series": "surface segregation, as the dopant changes (its sublattice: cation sites; crystal: AlN; face: (10-10); cover: none)", "what_changes": "the dopant", "about": "These values are gathered from the members' own records, and the series may have further members that aren't given here. A pair of members is compared in the methods that have both. The methods disagree on it if two put it in opposite orders, each by more than any stated margin, and it's otherwise too close to tell if one is within that margin. Signs are counted likewise. A percentage is null where the mean size is within the margin. Agreement between methods doesn't show that they're right.", "quantities": [{"quantity": "the segregation energy from a deep layer to the lowest site in the outermost layer of the atoms that it replaces, with any cover left in place, in eV", "methods_and_checks": ["Plane-wave PAW DFT on slabs in the DFT code, with no zero-point terms. The structures were relaxed with r²SCAN+rVV10, and any other method is a single point on those. This sort of step missed our check against measurements. Against 6 measured segregation enthalpies on Si(001) and Ge(001), r²SCAN+rVV10 was off by 0.29 eV on average (53% of their mean size), and too low in 4. On the same structures the error was 0.30 eV (53%) in HSE06-D3(BJ), 0.26 eV (47%) in rev-vdW-DF2, 0.28 eV (51%) in RPBE. Of 9 differences over 0.3 eV between those cases, r²SCAN+rVV10 had the right sign in 8, and was off by 0.39 eV (72%) on average. The references are all one laboratory's, from growth that may not have reached equilibrium, and no compound was checked. RPBE has no dispersion term, so can put a state that dispersion binds, as it does a large adsorbed molecule, far too high. The methods' agreement is therefore also counted without it. "], "members": [{"member": "B", "r²SCAN+rVV10": -2.25, "HSE06-D3(BJ)": -2.3, "rev-vdW-DF2": -2.11, "RPBE": -2.2, "ωB97M-V": -2.25}, {"member": "Be", "note": "Its own record lists a doubt.", "r²SCAN+rVV10": -2.17, "HSE06-D3(BJ)": -2.66, "rev-vdW-DF2": -1.76, "RPBE": -1.85}, {"member": "Ca", "note": "Its own record lists a doubt.", "r²SCAN+rVV10": -3.61, "HSE06-D3(BJ)": -3.91, "rev-vdW-DF2": -3.16, "RPBE": -3.32}, {"member": "Ga", "r²SCAN+rVV10": -0.33, "HSE06-D3(BJ)": -0.36, "rev-vdW-DF2": -0.37, "RPBE": -0.41, "ωB97M-V": -0.31}, {"member": "Ge", "note": "Its own record lists a doubt. Its deep reference's carrier lies at the surface, so the value depends on that depth.", "r²SCAN+rVV10": -1.88, "HSE06-D3(BJ)": -1.94, "rev-vdW-DF2": -1.84, "RPBE": -1.88}, {"member": "In", "r²SCAN+rVV10": -0.73, "HSE06-D3(BJ)": -0.69, "rev-vdW-DF2": -0.81, "RPBE": -0.88, "ωB97M-V": -0.61}, {"member": "Mg", "note": "Its own record lists a doubt.", "r²SCAN+rVV10": -1.77, "HSE06-D3(BJ)": -2.18, "rev-vdW-DF2": -1.42, "RPBE": -1.47}, {"member": "Sc", "r²SCAN+rVV10": -1.13, "HSE06-D3(BJ)": -1.03, "rev-vdW-DF2": -1.1, "RPBE": -1.16, "ωB97M-V": -1.09}, {"member": "Si", "note": "Its own record lists a doubt. Its deep reference's carrier lies at the surface, so the value depends on that depth.", "r²SCAN+rVV10": -1.02, "HSE06-D3(BJ)": -1.07, "rev-vdW-DF2": -0.88, "RPBE": -0.97}, {"member": "Sn", "note": "Its own record lists a doubt. Its deep reference's carrier lies at the surface, so the value depends on that depth.", "r²SCAN+rVV10": -2.77, "HSE06-D3(BJ)": -2.76, "rev-vdW-DF2": -2.76, "RPBE": -2.81}, {"member": "Y", "note": "Its own record lists a doubt.", "r²SCAN+rVV10": -2.38, "HSE06-D3(BJ)": -2.23, "rev-vdW-DF2": -2.28, "RPBE": -2.36, "ωB97M-V": -2.36}, {"member": "Zn", "note": "Its own record lists a doubt.", "r²SCAN+rVV10": -1.6, "HSE06-D3(BJ)": -2.03, "rev-vdW-DF2": -1.34, "RPBE": -1.47}], "agreement": {"margin": 0.03, "all methods but RPBE": {"on_each_member's_sign": {"agree": 12, "disagree": 0}, "on_each_pair's_order": {"agree": 59, "disagree": 7}}, "all methods": {"on_each_member's_sign": {"agree": 12, "disagree": 0}, "on_each_pair's_order": {"agree": 58, "disagree": 7, "too_close_to_tell": 1}}, "HSE06-D3(BJ) against r²SCAN+rVV10": {"on_each_member's_sign": {"agree": 12, "disagree": 0}, "on_each_pair's_order": {"agree": 60, "disagree": 6}, "mean_difference": -0.127, "mean_absolute_difference_as_percent_of_the_mean_size": 9.8, "mean_absolute_difference_in_changes_between_members_as_percent_of_their_mean_size": 23.3}, "rev-vdW-DF2 against r²SCAN+rVV10": {"on_each_member's_sign": {"agree": 12, "disagree": 0}, "on_each_pair's_order": {"agree": 65, "disagree": 1}, "mean_difference": 0.151, "mean_absolute_difference_as_percent_of_the_mean_size": 9.5, "mean_absolute_difference_in_changes_between_members_as_percent_of_their_mean_size": 19.3}, "ωB97M-V against r²SCAN+rVV10": {"on_each_member's_sign": {"agree": 5, "disagree": 0}, "on_each_pair's_order": {"agree": 10, "disagree": 0}, "mean_difference": 0.04, "mean_absolute_difference_as_percent_of_the_mean_size": 2.9, "mean_absolute_difference_in_changes_between_members_as_percent_of_their_mean_size": 4.6}, "RPBE against r²SCAN+rVV10": {"on_each_member's_sign": {"agree": 12, "disagree": 0}, "on_each_pair's_order": {"agree": 64, "disagree": 0, "too_close_to_tell": 2}, "mean_difference": 0.0717, "mean_absolute_difference_as_percent_of_the_mean_size": 6.7, "mean_absolute_difference_in_changes_between_members_as_percent_of_their_mean_size": 16.6}}}, {"quantity": "the segregation energy from a deep layer to the lowest site in the second outermost layer of the atoms that it replaces, with any cover left in place, in eV", "methods_and_checks": ["Plane-wave PAW DFT on slabs in the DFT code, with no zero-point terms. The structures were relaxed with r²SCAN+rVV10, and any other method is a single point on those. This sort of step missed our check against measurements. Against 6 measured segregation enthalpies on Si(001) and Ge(001), r²SCAN+rVV10 was off by 0.29 eV on average (53% of their mean size), and too low in 4. On the same structures the error was 0.30 eV (53%) in HSE06-D3(BJ), 0.26 eV (47%) in rev-vdW-DF2, 0.28 eV (51%) in RPBE. Of 9 differences over 0.3 eV between those cases, r²SCAN+rVV10 had the right sign in 8, and was off by 0.39 eV (72%) on average. The references are all one laboratory's, from growth that may not have reached equilibrium, and no compound was checked. RPBE has no dispersion term, so can put a state that dispersion binds, as it does a large adsorbed molecule, far too high. The methods' agreement is therefore also counted without it. "], "members": [{"member": "B", "r²SCAN+rVV10": -0.51, "HSE06-D3(BJ)": -0.54, "rev-vdW-DF2": -0.53, "RPBE": -0.53, "ωB97M-V": -0.49}, {"member": "Be", "note": "Its own record lists a doubt.", "r²SCAN+rVV10": -0.51, "HSE06-D3(BJ)": -0.82, "rev-vdW-DF2": -0.35, "RPBE": -0.4}, {"member": "Ca", "note": "Its own record lists a doubt.", "r²SCAN+rVV10": -0.59, "HSE06-D3(BJ)": -0.73, "rev-vdW-DF2": -0.49, "RPBE": -0.6}, {"member": "Ga", "r²SCAN+rVV10": 0.09, "HSE06-D3(BJ)": 0.08, "rev-vdW-DF2": 0.08, "RPBE": 0.05, "ωB97M-V": 0.09}, {"member": "Ge", "note": "Its own record lists a doubt. Its deep reference's carrier lies at the surface, so the value depends on that depth.", "r²SCAN+rVV10": -1.0, "HSE06-D3(BJ)": -1.04, "rev-vdW-DF2": -0.94, "RPBE": -0.98}, {"member": "In", "r²SCAN+rVV10": 0.06, "HSE06-D3(BJ)": 0.06, "rev-vdW-DF2": 0.04, "RPBE": -0.03, "ωB97M-V": 0.08}, {"member": "Mg", "note": "Its own record lists a doubt.", "r²SCAN+rVV10": -0.05, "HSE06-D3(BJ)": -0.45, "rev-vdW-DF2": 0.15, "RPBE": 0.09}, {"member": "Sc", "r²SCAN+rVV10": -0.14, "HSE06-D3(BJ)": -0.11, "rev-vdW-DF2": -0.13, "RPBE": -0.15, "ωB97M-V": -0.14}, {"member": "Si", "note": "Its own record lists a doubt. Its deep reference's carrier lies at the surface, so the value depends on that depth.", "r²SCAN+rVV10": -1.26, "HSE06-D3(BJ)": -1.29, "rev-vdW-DF2": -1.18, "RPBE": -1.21}, {"member": "Sn", "note": "Its own record lists a doubt. Its deep reference's carrier lies at the surface, so the value depends on that depth.", "r²SCAN+rVV10": -1.0, "HSE06-D3(BJ)": -1.05, "rev-vdW-DF2": -0.95, "RPBE": -1.03}, {"member": "Y", "note": "Its own record lists a doubt.", "r²SCAN+rVV10": -0.39, "HSE06-D3(BJ)": -0.33, "rev-vdW-DF2": -0.37, "RPBE": -0.44, "ωB97M-V": -0.38}, {"member": "Zn", "note": "Its own record lists a doubt.", "r²SCAN+rVV10": -0.05, "HSE06-D3(BJ)": -0.23, "rev-vdW-DF2": -0.01, "RPBE": -0.07}], "agreement": {"margin": 0.03, "all methods but RPBE": {"on_each_member's_sign": {"agree": 10, "disagree": 1, "too_close_to_tell": 1}, "on_each_pair's_order": {"agree": 54, "disagree": 9, "too_close_to_tell": 3}}, "all methods": {"on_each_member's_sign": {"agree": 9, "disagree": 1, "too_close_to_tell": 2}, "on_each_pair's_order": {"agree": 54, "disagree": 10, "too_close_to_tell": 2}}, "HSE06-D3(BJ) against r²SCAN+rVV10": {"on_each_member's_sign": {"agree": 12, "disagree": 0}, "on_each_pair's_order": {"agree": 58, "disagree": 4, "too_close_to_tell": 4}, "mean_difference": -0.0917, "mean_absolute_difference_as_percent_of_the_mean_size": 22.7, "mean_absolute_difference_in_changes_between_members_as_percent_of_their_mean_size": 28.9}, "rev-vdW-DF2 against r²SCAN+rVV10": {"on_each_member's_sign": {"agree": 10, "disagree": 1, "too_close_to_tell": 1}, "on_each_pair's_order": {"agree": 58, "disagree": 3, "too_close_to_tell": 5}, "mean_difference": 0.0558, "mean_absolute_difference_as_percent_of_the_mean_size": 13.6, "mean_absolute_difference_in_changes_between_members_as_percent_of_their_mean_size": 15.1}, "ωB97M-V against r²SCAN+rVV10": {"on_each_member's_sign": {"agree": 5, "disagree": 0}, "on_each_pair's_order": {"agree": 9, "disagree": 0, "too_close_to_tell": 1}, "mean_difference": 0.01, "mean_absolute_difference_as_percent_of_the_mean_size": 4.2, "mean_absolute_difference_in_changes_between_members_as_percent_of_their_mean_size": 3.6}, "RPBE against r²SCAN+rVV10": {"on_each_member's_sign": {"agree": 10, "disagree": 1, "too_close_to_tell": 1}, "on_each_pair's_order": {"agree": 59, "disagree": 3, "too_close_to_tell": 4}, "mean_difference": 0.00417, "mean_absolute_difference_as_percent_of_the_mean_size": 10.4, "mean_absolute_difference_in_changes_between_members_as_percent_of_their_mean_size": 14.0}}}]}